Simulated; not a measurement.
{"molecule": "IrMeCl", "what": "How chloro(methyl)iridium ionises, takes up an electron and breaks into ions, in the gas", "formula": "CH3ClIr", "ligands": {"Me": "methyl"}, "about": "Each species is calculated as one molecule in vacuum, in its lowest form found. Molecules are chosen to fill series, and some have never been made.", "series": ["The ions of MMeCl, in the gas", "The ions of IrClX, in the gas", "The ions of IrMeX, in the gas", "The ions of IrMe₂₋ₙClₙ, in the gas", "The ions of IrMeClₙ, in the gas", "Ions by the loss of Me from MMeCl, in the gas", "Ions by the loss of X from IrClX, in the gas", "Ions by the loss of Me from IrMeX, in the gas", "Ions by the loss of Me from IrMeClₙ, in the gas", "Ions by the loss of Cl from MMeCl, in the gas", "Ions by the loss of Cl from IrClX, in the gas", "Ions by the loss of X from IrMeX, in the gas", "Ions by the loss of Cl from IrMeClₙ, in the gas"], "method": {"program": "PySCF 2.15.1, with density fitting. Our own code converges most of its orbitals, by direct minimisation, moves the atoms, and does some of its sums in a faster order.", "structures": "Relaxed in ωB97X-D3(BJ) and def2-TZVP (def2-SVP on C and H past 12 atoms), with core potentials beyond Kr, and with diffuse s and p functions for an anion. Differences of its forces gave the harmonic vibrations. Hirshfeld's charges and spins rest on spherical, spin-restricted Hartree–Fock atoms in their ground configurations, with fractional fillings.", "search": "A neutral's shapes, conformers and spins were searched with the learned potential OrbMol-v2, and then with DFT. Each ion was relaxed in its likely spins, first in def2-SVP, from the neutral's structure, from forms that the potential proposed and, with up to 8 atoms, from stretched and bent ones. It's the lowest form that any start reached, even if its bonds changed. Other isomers weren't searched for, and may lie lower. For IrMeCl⁻, a low form with other bonds that the search had passed over was then tried in ωB97M-V. Whatever its spin, such a further form is given only if, with the shared terms, it's over 0.05 eV below the first in ωB97M-V, and below it in another functional too.", "energies": "Differences of single points on those structures, with all electrons and scalar relativity (X2C), in x2c-TZVPPall with diffuse s, p and d functions (on H, x2c-TZVPall with a diffuse s). Each electronic state is the lowest found in ωB97X-D3(BJ), and the other methods start from it. Open shells are unrestricted, and so is a singlet where that was found to lower it. The main method is ωB97M-V, whose VV10 term is added after convergence, and B2GP-PLYP is a double hybrid. Each species has the spin that is lowest in ωB97M-V, unless all three other functionals put another lower. PBE0, and r²SCAN more so, tend to spread a hole or an extra electron too widely, which makes such ions too stable. An anion counts only if it holds its electron, in ωB97M-V and at its own structure, since the energy of one that doesn't depends on the basis.", "CCSD(T)": "On BHandHLYP's determinant of the same state, in x2c-QZVPPall with diffuse s to f functions (on H, x2c-TZVPPall with diffuse s and p). The empty orbitals are cut to the natural ones with fillings over about 10⁻⁴, and MP2 adds the rest. The valence is correlated, with the outer core of groups 1 to 12 and the filled d shell of groups 13 and 14. It isn't extrapolated to a complete basis.", "shared_terms": "Every method's value includes the same spin–orbit shift, from two-component X2C with Boettger's screening, in a split-valence basis, with 30% exact and 70% non-collinear Slater exchange, whose spin part is scaled where a transition metal's spin would otherwise change. In tests that scaling itself lowered a state by up to 0.14 eV (2% of an ionisation energy), and which states had it isn't recorded. The shift can also miss much of a degenerate level's lowering, which matters most in small radicals of heavy metals. Adiabatic values and thresholds are for 0 K, with the same unscaled zero-point energies. Vertical ones have none. An affinity is positive where the anion lies below the neutral.", "neutrals_whose_search_was_refined_in_PBE0-D3(BJ)_in_dft": ["IrCl", "CH3"]}, "checks_against_measurements": ["On 24 measured vertical ionisation energies of transition metals' compounds (d⁰ and d¹⁰ halides and oxides, metallocenes and two carbonyls), ωB97M-V is off by a mean of 0.22 eV (2.3%), which passes the limit of 5% that was set beforehand, as do its trends. It had no case like this one, so this counts as unchecked.", "On 23 measured adiabatic ionisation energies of transition metals' compounds (small oxides, carbonyls, Cp compounds and three monofluorides), ωB97M-V is off by a mean of 0.22 eV (2.9%), which passes the limit of 5% that was set beforehand, as do its trends. It had no case like this one, so this counts as unchecked.", "On 36 measured adiabatic electron affinities of transition metals' compounds (mostly oxides and carbonyls, with only two halides), ωB97M-V is off by a mean of 0.20 eV (9.8%), which passes the limit of 12% that was set beforehand, as do its trends. It had no case like this one, so this counts as unchecked.", "On 14 measured vertical detachment energies (two thirds of them of metal halides' closed-shell anions), ωB97M-V is off by a mean of 0.13 eV (2.7%), but that is too few to judge. It gave no value for 1 more. Its mean signed error is -2.0%, and its largest is 0.22 eV. Its differences between related molecules are 17% off, and 5 of the 5 that are clearly not zero have the right sign. The other methods' mean errors are PBE0-D3(BJ) 11.1% on 14, r²SCAN-D4 15.0% on 14, B2GP-PLYP-D3(BJ) 5.4% on 14, CCSD(T) 1.2% on 14.", "On 16 measured thresholds of dissociative ionisation (of halomethanes, three hydrides and three carbonyls), ωB97M-V is off by a mean of 0.25 eV (2.1%), which passes the limit of 3% that was set beforehand, as do its trends. It had no case like this one, so this counts as unchecked.", "Vertical affinities and the other thresholds have no check of their own."], "check_of_the_search": "120 of these molecules, of up to 25 atoms, were drawn at random and calculated again from other starts, with twice the search. Of 63 main-group ones, 59 kept their ionisation energies and adiabatic affinity within 0.05 eV (about 0.5% of an ionisation energy), and in 1 a value changed by over 0.2 eV or only one search found the ion. Of 57 with a transition metal, 54 kept their ionisation energies and adiabatic affinity within 0.05 eV (about 0.5% of an ionisation energy), and in none a value changed by over 0.2 eV or only one search found the ion.", "check_in_a_second_code": "Psi4 1.11 repeated ωB97M-V's single points for 56 small molecules drawn at random, from its own first guess and with no search for the electronic state. Of 99 adiabatic ionisation energies and affinities, 88 agree within 0.02 eV (about 0.2% of an ionisation energy, or 1% of an affinity), and 9 differ by over 0.1 eV. In 8 of those Psi4's total energies are the higher, as they would be if it stopped in a higher state. The median difference is 0.3 meV. ", "doubts": ["Some of these results are doubtful; see the notes after them."], "ionisation": {"vertical_ionisation_energy": {"eV": {"ωB97M-V": 8.77, "PBE0-D3(BJ)": 8.66, "r²SCAN-D4": 8.59, "B2GP-PLYP-D3(BJ)": 8.81, "CCSD(T)": 8.79}, "agreement": "They agree on its sign, and span 0.22 eV (3% of ωB97M-V's).", "of_which_eV": {"spin–orbit": -0.11}}, "adiabatic_ionisation_energy": {"eV": {"ωB97M-V": 8.63, "PBE0-D3(BJ)": 8.53, "r²SCAN-D4": 8.42, "B2GP-PLYP-D3(BJ)": 8.63, "CCSD(T)": 8.65}, "agreement": "They agree on its sign, and span 0.23 eV (3% of ωB97M-V's).", "of_which_eV": {"zero-point": 0.0, "spin–orbit": -0.04}}, "the_ion's_relaxation_from_the_neutral's_structure_in_ωB97M-V_eV": -0.22, "the_orbital_that_is_emptied_in_ωB97M-V": {"percent_on": {"Ir 5d": 84, "Cl 3p": 15}, "rms_radius_Å": 1.4, "without_that_electron_it_is_a": "triplet"}}, "attachment": {"vertical_electron_affinity": {"eV": {"ωB97M-V": 1.6, "PBE0-D3(BJ)": 1.63, "r²SCAN-D4": 1.67, "B2GP-PLYP-D3(BJ)": 1.74, "CCSD(T)": 1.86}, "agreement": "They agree on its sign, and span 0.26 eV (16% of ωB97M-V's).", "of_which_eV": {"spin–orbit": -0.22}}, "adiabatic_electron_affinity": {"the_ion_is": "rearranged", "eV": {"ωB97M-V": 2.24, "PBE0-D3(BJ)": 2.29, "r²SCAN-D4": 2.49, "B2GP-PLYP-D3(BJ)": 2.7, "CCSD(T)": 2.72}, "agreement": "They agree on its sign, and span 0.48 eV (21% of ωB97M-V's).", "of_which_eV": {"zero-point": 0.12, "spin–orbit": -0.33}}, "anion's_vertical_detachment_energy": {"the_ion_is": "rearranged", "eV": {"ωB97M-V": 2.62, "PBE0-D3(BJ)": 2.62, "r²SCAN-D4": 2.63, "B2GP-PLYP-D3(BJ)": 3.0, "CCSD(T)": 2.87}, "agreement": "They agree on its sign, and span 0.38 eV (15% of ωB97M-V's).", "of_which_eV": {"spin–orbit": -0.18}}, "the_ion's_relaxation_from_the_neutral's_structure_in_ωB97M-V_eV": -0.63, "the_extra_electron's_orbital_in_the_relaxed_anion_in_ωB97M-V": {"percent_on": {"Ir 5d": 79, "Ir 6s": 14}, "rms_radius_Å": 1.3, "without_that_electron_it_is_a": "doublet"}, "notes": ["IrMeCl⁻ has 1 stretched or broken C–H bond (2.26 Å) and 1 new Ir–H contact at a bonding distance (1.54 Å).", "A spectrum is unlikely to show the adiabatic value, since that form is so unlike the neutral, and a barrier may lie between them."]}, "breaking": {"a_threshold_is": "The least energy that an electron has to bring, for two parts at rest in their lowest forms. An ion can appear later than that, since no barrier or rate of breaking is calculated, and attachment happens only at the molecule's resonances, which aren't calculated either. A negative threshold means that the step gives out energy. To break a bond into neutrals or an ion pair, an electron usually has to excite the molecule first, which can take several eV more than the energy given. Only the breaks that are listed were calculated, and another, such as one within a ligand or the loss of H2 or HX, may need less.", "breaks": [{"parts": [{"species": "IrCl", "name": "iridium monochloride", "spins": {"IrCl": "triplet", "IrCl⁺": "quartet", "IrCl⁻": "quartet"}, "in_ωB97M-V_eV": {"adiabatic ionisation energy": 9.02, "adiabatic electron affinity": 1.75}}, {"species": "CH3", "name": "methyl radical", "spins": {"CH3": "doublet", "CH3⁺": "singlet", "CH3⁻": "singlet"}, "in_ωB97M-V_eV": {"adiabatic ionisation energy": 9.74, "adiabatic electron affinity": 0.05}}], "thresholds": [{"bond dissociation energy at 0 K": "IrMeCl → IrCl + CH3", "eV": {"ωB97M-V": 2.6, "PBE0-D3(BJ)": 2.69, "r²SCAN-D4": 2.63, "B2GP-PLYP-D3(BJ)": 2.68, "CCSD(T)": 2.68}, "agreement": "They agree on its sign, and span 0.09 eV (3% of ωB97M-V's).", "of_which_eV": {"zero-point": -0.14, "spin–orbit": -0.2}}, {"dissociative ionisation": "e⁻ + IrMeCl → IrCl⁺ + CH3 + 2 e⁻", "eV": {"ωB97M-V": 11.62, "PBE0-D3(BJ)": 11.65, "r²SCAN-D4": 11.68, "B2GP-PLYP-D3(BJ)": 11.77, "CCSD(T)": 11.71}, "agreement": "They agree on its sign, and span 0.15 eV (1% of ωB97M-V's).", "of_which_eV": {"zero-point": -0.14, "spin–orbit": -0.23}, "dissociation_energy_of_IrMeCl⁺_into_these_in_ωB97M-V_eV": 2.99}, {"dissociative ionisation": "e⁻ + IrMeCl → IrCl + CH3⁺ + 2 e⁻", "eV": {"ωB97M-V": 12.33, "PBE0-D3(BJ)": 12.68, "r²SCAN-D4": 12.78, "B2GP-PLYP-D3(BJ)": 12.46, "CCSD(T)": 12.49}, "agreement": "They agree on its sign, and span 0.45 eV (4% of ωB97M-V's).", "of_which_eV": {"zero-point": -0.1, "spin–orbit": -0.2}, "dissociation_energy_of_IrMeCl⁺_into_these_in_ωB97M-V_eV": 3.7}, {"dissociative attachment": "e⁻ + IrMeCl → IrCl⁻ + CH3", "eV": {"ωB97M-V": 0.84, "PBE0-D3(BJ)": 0.84, "r²SCAN-D4": 0.68, "B2GP-PLYP-D3(BJ)": 0.81, "CCSD(T)": 0.69}, "agreement": "They agree on its sign, and span 0.16 eV (19% of ωB97M-V's).", "of_which_eV": {"zero-point": -0.15, "spin–orbit": -0.04}, "dissociation_energy_of_IrMeCl⁻_into_these_in_ωB97M-V_eV": 3.08}, {"dissociative attachment": "e⁻ + IrMeCl → IrCl + CH3⁻", "eV": {"ωB97M-V": 2.55, "PBE0-D3(BJ)": 2.76, "r²SCAN-D4": 2.76, "B2GP-PLYP-D3(BJ)": 2.73, "CCSD(T)": 2.63}, "agreement": "They agree on its sign, and span 0.21 eV (8% of ωB97M-V's).", "of_which_eV": {"zero-point": -0.17, "spin–orbit": -0.2}, "dissociation_energy_of_IrMeCl⁻_into_these_in_ωB97M-V_eV": 4.78}, {"ion pair": "e⁻ + IrMeCl → IrCl⁻ + CH3⁺ + e⁻", "eV": {"ωB97M-V": 10.58, "PBE0-D3(BJ)": 10.83, "r²SCAN-D4": 10.83, "B2GP-PLYP-D3(BJ)": 10.58, "CCSD(T)": 10.5}, "agreement": "They agree on its sign, and span 0.33 eV (3% of ωB97M-V's).", "of_which_eV": {"zero-point": -0.11, "spin–orbit": -0.04}}]}, {"parts": [{"species": "IrMe", "name": "methyliridium", "spins": {"IrMe": "triplet", "IrMe⁺": "quartet", "IrMe⁻": "doublet"}, "in_ωB97M-V_eV": {"adiabatic ionisation energy": 8.3, "adiabatic electron affinity": 0.97}}, {"species": "Cl", "name": "chlorine atom", "spins": {"Cl": "doublet", "Cl⁺": "triplet", "Cl⁻": "singlet"}, "in_ωB97M-V_eV": {"adiabatic ionisation energy": 12.99, "adiabatic electron affinity": 3.59}}], "thresholds": [{"bond dissociation energy at 0 K": "IrMeCl → IrMe + Cl", "eV": {"ωB97M-V": 3.36, "PBE0-D3(BJ)": 3.41, "r²SCAN-D4": 3.46, "B2GP-PLYP-D3(BJ)": 3.29, "CCSD(T)": 3.27}, "agreement": "They agree on its sign, and span 0.19 eV (6% of ωB97M-V's).", "of_which_eV": {"zero-point": -0.03, "spin–orbit": -0.12}}, {"dissociative ionisation": "e⁻ + IrMeCl → IrMe⁺ + Cl + 2 e⁻", "eV": {"ωB97M-V": 11.65, "PBE0-D3(BJ)": 11.62, "r²SCAN-D4": 11.76, "B2GP-PLYP-D3(BJ)": 11.63, "CCSD(T)": 11.6}, "agreement": "They agree on its sign, and span 0.16 eV (1% of ωB97M-V's).", "of_which_eV": {"zero-point": -0.04, "spin–orbit": -0.11}, "dissociation_energy_of_IrMeCl⁺_into_these_in_ωB97M-V_eV": 3.02}, {"dissociative ionisation": "e⁻ + IrMeCl → IrMe + Cl⁺ + 2 e⁻", "eV": {"ωB97M-V": 16.34, "PBE0-D3(BJ)": 16.38, "r²SCAN-D4": 16.49, "B2GP-PLYP-D3(BJ)": 16.17, "CCSD(T)": 16.17}, "agreement": "They agree on its sign, and span 0.32 eV (2% of ωB97M-V's).", "of_which_eV": {"zero-point": -0.03, "spin–orbit": -0.09}, "dissociation_energy_of_IrMeCl⁺_into_these_in_ωB97M-V_eV": 7.71}, {"dissociative attachment": "e⁻ + IrMeCl → IrMe⁻ + Cl", "eV": {"ωB97M-V": 2.39, "PBE0-D3(BJ)": 2.33, "r²SCAN-D4": 2.36, "B2GP-PLYP-D3(BJ)": 2.25, "CCSD(T)": 2.06}, "agreement": "They agree on its sign, and span 0.33 eV (14% of ωB97M-V's).", "of_which_eV": {"zero-point": -0.07, "spin–orbit": 0.05}, "dissociation_energy_of_IrMeCl⁻_into_these_in_ωB97M-V_eV": 4.62}, {"dissociative attachment": "e⁻ + IrMeCl → IrMe + Cl⁻", "eV": {"ωB97M-V": -0.23, "PBE0-D3(BJ)": -0.11, "r²SCAN-D4": -0.11, "B2GP-PLYP-D3(BJ)": -0.22, "CCSD(T)": -0.25}, "agreement": "They agree on its sign, and span 0.14 eV (61% of ωB97M-V's).", "of_which_eV": {"zero-point": -0.03, "spin–orbit": -0.08}, "dissociation_energy_of_IrMeCl⁻_into_these_in_ωB97M-V_eV": 2.01}, {"ion pair": "e⁻ + IrMeCl → IrMe⁺ + Cl⁻ + e⁻", "eV": {"ωB97M-V": 8.07, "PBE0-D3(BJ)": 8.1, "r²SCAN-D4": 8.19, "B2GP-PLYP-D3(BJ)": 8.12, "CCSD(T)": 8.08}, "agreement": "They agree on its sign, and span 0.12 eV (1% of ωB97M-V's).", "of_which_eV": {"zero-point": -0.04, "spin–orbit": -0.07}}]}], "notes": ["In ωB97M-V the lowest dissociative ionisation here is e⁻ + IrMeCl → IrCl⁺ + CH3 + 2 e⁻, at 11.62 eV. Another is lower in PBE0-D3(BJ), B2GP-PLYP-D3(BJ) and CCSD(T).", "In ωB97M-V the lowest dissociative attachment here is e⁻ + IrMeCl → IrMe + Cl⁻, at -0.23 eV. It's the lowest in the other methods too."]}, "structures": [{"species": "IrMeCl", "spin": "doublet", "⟨S²⟩_in_ωB97M-V": 0.75, "spins_relaxed": ["doublet", "quartet"], "electronic_energies_of_other_low_spins_over_this_one_eV": {"quartet": {"ωB97M-V": 0.1, "PBE0-D3(BJ)": 0.12, "r²SCAN-D4": 0.06, "B2GP-PLYP-D3(BJ)": 0.2}}, "starts_relaxed": {"by the learned potential": 50, "by DFT": 10}, "in_ωB97X-D3(BJ)": {"parts": [{"part": "Ir", "count": 1, "Hirshfeld_charge_e": 0.2, "Hirshfeld_spin": 0.99}, {"part": "Me", "count": 1, "distances_Å": {"Ir–C": 1.945}, "Hirshfeld_charge_e": -0.01, "Hirshfeld_spin": 0.0}, {"part": "Cl", "count": 1, "distances_Å": {"Ir–Cl": 2.196}, "Hirshfeld_charge_e": -0.2, "Hirshfeld_spin": 0.01}], "angles_degrees": {"C–Ir–Cl": [126]}, "zero_point_energy_eV": 0.981, "harmonic_wavenumbers_cm⁻¹": "62 252 413 485 734 780 1280 1344 1480 2728 3105 3162", "atoms_Å": "Ir 0.000 0.000 0.000; C -0.861 0.373 -1.704; H -1.942 0.517 -1.714; H -0.529 -0.182 -2.583; H -0.355 1.388 -1.700; Cl -0.194 -1.850 1.167"}}, {"species": "IrMeCl⁺", "spin": "triplet", "⟨S²⟩_in_ωB97M-V": 2.01, "spins_relaxed": ["singlet", "triplet", "quintet"], "electronic_energies_of_other_low_spins_over_this_one_eV": {"singlet": {"ωB97M-V": 0.28, "PBE0-D3(BJ)": 0.25, "r²SCAN-D4": 0.3, "B2GP-PLYP-D3(BJ)": 0.25, "note": "This is a mixture of spins (⟨S²⟩ is 0.99 in ωB97M-V), so the pure singlet's gap may differ much. It's probably about twice as large."}}, "starts_relaxed": {"by the learned potential": 64, "by DFT": 14}, "in_ωB97X-D3(BJ)": {"parts": [{"part": "Ir", "count": 1, "Hirshfeld_charge_e": 0.68, "Hirshfeld_spin": 1.69}, {"part": "Me", "count": 1, "distances_Å": {"Ir–C": 1.975}, "Hirshfeld_charge_e": 0.21, "Hirshfeld_spin": 0.04}, {"part": "Cl", "count": 1, "distances_Å": {"Ir–Cl": 2.123}, "Hirshfeld_charge_e": 0.11, "Hirshfeld_spin": 0.27}], "angles_degrees": {"C–Ir–Cl": [104]}, "zero_point_energy_eV": 0.986, "harmonic_wavenumbers_cm⁻¹": "108 123 454 546 562 802 1280 1361 1429 2967 3065 3200", "atoms_Å": "Ir 0.000 0.000 0.000; C -1.225 0.488 -1.470; H -2.280 0.280 -1.303; H -0.836 -0.060 -2.340; H -1.043 1.576 -1.536; Cl -1.047 -1.511 1.062"}}, {"species": "IrMeCl⁻", "spin": "singlet", "spins_relaxed": ["singlet", "triplet", "quintet"], "electronic_energies_of_other_low_spins_over_this_one_eV": {"triplet": {"ωB97M-V": -0.09, "PBE0-D3(BJ)": 0.08, "r²SCAN-D4": 0.25, "B2GP-PLYP-D3(BJ)": 0.41}}, "starts_relaxed": {"by the learned potential": 24, "by DFT": 12}, "in_ωB97X-D3(BJ)": {"parts": [{"part": "Ir", "count": 1, "Hirshfeld_charge_e": -0.19}, {"part": "Me", "count": 1, "distances_Å": {"Ir–C": 1.825}, "Hirshfeld_charge_e": -0.34}, {"part": "Cl", "count": 1, "distances_Å": {"Ir–Cl": 2.388}, "Hirshfeld_charge_e": -0.47}], "angles_degrees": {"C–Ir–Cl": [166]}, "zero_point_energy_eV": 0.865, "harmonic_wavenumbers_cm⁻¹": "59 102 278 459 597 820 876 971 1459 2394 2925 3009", "atoms_Å": "Ir 0.000 0.000 0.000; C -0.030 0.886 -1.595; H 0.222 1.930 -1.838; H -0.339 0.353 -2.517; H 0.470 1.351 0.562; Cl -0.130 -1.606 1.762"}}], "notes_on_the_results": {"doubts": ["ωB97M-V is 0.49 eV from CCSD(T) for the adiabatic electron affinity, so the main value is unsure.", "The spin–orbit shift, which is only rough for a transition metal's ions, is 0.33 eV for the adiabatic electron affinity.", "The quartet of IrMeCl lies too close to its doublet to be sure of its spin.", "The methods disagree on the spin of IrMeCl⁻: the triplet is lower in ωB97M-V, by up to 0.09 eV. The relaxed IrMeCl⁻ is taken as the singlet in every method.", "The doublet of IrCl⁻ lies too close to its quartet to be sure of its spin.", "In the reference determinant of B2GP-PLYP-D3(BJ), IrMe⁻ is a mixture of spins (⟨S²⟩ is 0.98, against 0.75 for a pure doublet), which makes B2GP-PLYP-D3(BJ) less sure.", "The lowest state of IrMeCl⁺ at the neutral's structure differs from the neutral's by more than one electron's orbital, so a spectrum's first strong band may be another's.", "In the reference determinant of B2GP-PLYP-D3(BJ), IrMeCl⁻ at the neutral's structure is a mixture of spins (⟨S²⟩ is 0.45, against 0.00 for a pure singlet), which makes B2GP-PLYP-D3(BJ) less sure.", "In the reference determinant of B2GP-PLYP-D3(BJ), IrMeCl at the anion's structure is a mixture of spins (⟨S²⟩ is 0.92, against 0.75 for a pure doublet), which makes B2GP-PLYP-D3(BJ) less sure."]}, "run_times": ["search over shapes, conformers and spins, with the learned potential OrbMol-v2, 2 runs (5 to 6 atoms): 16 to 21 s each on 4 vCPUs (AMD EPYC).", "ωB97X-D3(BJ) relaxations of a neutral species, with its vibrations, and its single points in four functionals and with spin–orbit coupling, and its ions at that structure, its Hartree–Fock orbitals and its dipole in small fields, in PySCF, 5 runs (1 to 6 atoms): 20 to 1,331 s each on 4 vCPUs (AMD EPYC, Intel Xeon).", "CCSD(T) in a quadruple-zeta basis, in PySCF, 12 runs (2 to 6 atoms): 127 to 678 s each on 8 vCPUs (AMD EPYC, Intel Xeon).", "search over the ions' shapes, conformers and spins, with the learned potential OrbMol-v2, 3 runs (4 to 6 atoms): 20 to 42 s each on 4 vCPUs (AMD EPYC).", "ωB97X-D3(BJ) relaxations of a cation, with its vibrations, and its single points in four functionals and with spin–orbit coupling, in PySCF, 5 runs (1 to 6 atoms): 14 to 1,006 s each on 4 vCPUs (AMD EPYC).", "ωB97X-D3(BJ) relaxations of an anion, with its vibrations, and its single points in four functionals and with spin–orbit coupling, in PySCF, 5 runs (1 to 6 atoms): 13 to 897 s each on 4 vCPUs (AMD EPYC).", "ωB97X-D3(BJ) relaxations of an anion, with a single point in ωB97M-V, in PySCF (6 atoms): 115 s on 4 vCPUs (AMD EPYC).", "CCSD(T) in a quadruple-zeta basis, in PySCF, 6 runs (1 to 4 atoms): 6 to 14 s each on 4 vCPUs (AMD EPYC).", "a repeat of two charges' ωB97M-V single points, for the orbital between them, in PySCF (6 atoms): 68 s on 4 vCPUs (AMD EPYC)."]}